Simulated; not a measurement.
{"formula": "Y2InPb3", "space_group": "Cmmm", "property": "plasma frequency and Fermi velocity", "method": {"name": "r²SCAN", "program": "The DFT code and BoltzTraP2 26.3.1", "known_error": "In our tests on 28 metals, its plasma frequencies missed the measured ones by 13% in the median and were mostly too high, most of all in the magnets Fe and FeSn, at 1.7 and 2.6 times the measured."}, "notes": ["BoltzTraP2 interpolated the bands from 1515 irreducible k-points. The sums over the Fermi surface are at 300 K, without spin–orbit coupling. The plasma frequency is Drude's, unscreened. All electrons are taken to have one mean free path λ, which isn't calculated. Correlations that make electrons heavier are left out."], "structure": {"cell": {"a": 4.518, "b": 15.781, "c": 4.636}, "sites": [["Y", "4i", 0, 0.3517, 0], ["In", "2c", 0.5, 0, 0.5], ["Pb", "2a", 0, 0, 0], ["Pb", "4j", 0, 0.1759, 0.5]], "relaxed_in": "r²SCAN", "starting_structure": "a calculated one from the Alexandria database"}, "values": {"plasma_frequency_eV": 4.65, "rms_fermi_velocity_1e5_m_per_s": 7.06, "resistivity_times_mean_free_path_1e-16_ohm_m2": 17.4, "lowest_plasma_frequency_eV": 4.43, "highest_plasma_frequency_eV": 4.84, "resistivity_times_mean_free_path_along_best_axis_1e-16_ohm_m2": 16.5, "resistivity_times_mean_free_path_along_worst_axis_1e-16_ohm_m2": 19.1}, "ground_state": {"method": "r²SCAN", "program": "dft", "energy_above_hull_meV_per_atom": 10, "magnetic_order": "none"}, "notes_on_the_results": {"notes": ["The plasma frequency is 4.84 eV along b, 4.66 along a and 4.43 along c, with a root mean square of 4.65. On their own k-mesh, these sums have 0.46 states per eV and atom at the Fermi level.", "The resistivity times λ is 16.5 × 10⁻¹⁶ Ω m² along b, 16.8 along a and 19.1 along c, with a harmonic mean of 17.4."]}, "run_times": {"this_property": ["r²SCAN single point with band energies (6 atoms, 280 k-points, bands at 84 k-points): 24 s on 4 vCPUs (Intel Xeon).", "r²SCAN single point with band energies, 6 runs (6 atoms, 280 k-points): from 7 s (bands at 240 k-points) to 28 s (bands at 1,515 k-points) on 16 vCPUs (Intel Xeon), summing to 80 s.", "BoltzTraP2, band interpolation and Boltzmann transport, 4 runs (6 atoms, 4 bands): from 8 s (523 irreducible k-points) to 16 s (1,515 irreducible k-points) on 4 vCPUs (Intel Xeon), summing to 44 s.", "Together these used 26 vCPU-minutes."]}}